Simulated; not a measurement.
{"formula": "BaMg2Ni", "space_group": "Cmcm", "property": "plasma frequency and Fermi velocity", "method": {"name": "r²SCAN", "program": "The DFT code and BoltzTraP2 26.3.1", "known_error": "In our tests on 28 metals, its plasma frequencies missed the measured ones by 13% in the median and were mostly too high, most of all in the magnets Fe and FeSn, at 1.7 and 2.6 times the measured."}, "notes": ["BoltzTraP2 interpolated the bands from 1145 irreducible k-points. The sums over the Fermi surface are at 300 K, without spin–orbit coupling. The plasma frequency is Drude's, unscreened. All electrons are taken to have one mean free path λ, which isn't calculated. Correlations that make electrons heavier are left out."], "values": {"plasma_frequency_eV": 3.51, "rms_fermi_velocity_1e5_m_per_s": 4.26, "resistivity_times_mean_free_path_1e-16_ohm_m2": 18.9, "lowest_plasma_frequency_eV": 2.75, "highest_plasma_frequency_eV": 3.86, "resistivity_times_mean_free_path_along_best_axis_1e-16_ohm_m2": 15.2, "resistivity_times_mean_free_path_along_worst_axis_1e-16_ohm_m2": 26.2}, "structure": {"cell": {"a": 4.39, "b": 11.658, "c": 8.157}, "sites": [["Ba", "4c", 0, 0.0456, 0.25], ["Mg", "8f", 0, 0.3214, 0.0642], ["Ni", "4c", 0, 0.7746, 0.25]], "relaxed_in": "r²SCAN", "starting_structure": "a calculated one from the Alexandria database"}, "ground_state": {"method": "r²SCAN", "program": "dft", "energy_above_hull_meV_per_atom": 83, "magnetic_order": "none"}, "notes_on_the_results": {"notes": ["The plasma frequency is 3.86 eV along a, 3.81 along c and 2.75 along b, with a root mean square of 3.51. On their own k-mesh, these sums have 0.68 states per eV and atom at the Fermi level.", "The resistivity times λ is 15.2 × 10⁻¹⁶ Ω m² along a, 18.3 along c and 26.2 along b, with a harmonic mean of 18.9."]}, "run_times": {"this_property": ["r²SCAN single point with band energies (8 atoms, 240 k-points, bands at 83 k-points): 16 s on 4 vCPUs (Intel Xeon).", "r²SCAN single point with band energies, 6 runs (8 atoms, 240 k-points): from 12 s (bands at 172 k-points) to 22 s (bands at 1,145 k-points) on 16 vCPUs (AMD EPYC), summing to 93 s.", "BoltzTraP2, band interpolation and Boltzmann transport, 4 runs (8 atoms, 5 bands): from 4 s (83 irreducible k-points) to 7 s (1,145 irreducible k-points) on 4 vCPUs (AMD EPYC), summing to 20 s.", "Together these used 27 vCPU-minutes."]}}